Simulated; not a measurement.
{"formula": "RbAgCdBr4", "space_group": "P2_1/m", "property": "effective masses", "method": {"name": "r²SCAN+rVV10 without spin–orbit coupling or phonons, as the bare bands' conductivity masses, averaged over each edge's carriers at 300 K", "program": "The DFT code and BoltzTraP2 26.3.1", "known_error": "In our tests against HSE06 with spin–orbit coupling, r²SCAN's mean masses were 8% off for the electrons of 12 semiconductors and 13% off for the holes of nine, which were mostly too light."}, "notes": ["A carrier's mass is the harmonic mean over directions.", "The distance to the next band is the least at one k-point, among the states within 0.1 eV of the edge.", "Values are capped at 50 mₑ. A heavier mass is only rough, and the interpolation's noise can make it far too light.", "Coordinates of k are in the reciprocal axes of the conventional cell.", "The remaining notes are on the crystal's structure and ground state.", "r²SCAN+rVV10 puts Cu's and Ag's filled d levels too high, so such a compound's gap is typically 1 to 2 eV too narrow, and can close."], "caution": "Some of these results are doubtful; see the notes after them.", "values": {"electron_mass_mₑ": 0.35, "electron_masses_by_direction_mₑ": {"along b": 0.32, "at 4° from the normal to the bc plane": 0.35, "at 4° from c": 0.39}, "electron_density_of_states_mass_mₑ": 0.34, "effective_density_of_conduction_states_at_300_K_per_cm3": 5.1e+18, "conduction_bottom_at": "Γ", "distance_to_the_next_conduction_band_eV": 1.28, "hole_mass_mₑ": 1.7, "hole_masses_by_direction_mₑ": {"along b": 0.61, "at 10° from [10−1]": 15, "at 5° from [101]": "over 50"}, "hole_density_of_states_mass_mₑ": 5.0, "effective_density_of_valence_states_at_300_K_per_cm3": 2.8e+20, "valence_top_at": "near k = (0.2, 0, −0.42)", "distance_to_the_next_valence_band_eV": 0.06}, "structure": {"cell": {"a": 6.807, "b": 7.443, "c": 8.947, "beta": 102.83}, "sites": [["Rb", "2e", 0.2139, 0.25, 0.0508], ["Ag", "2e", 0.296, 0.25, 0.6357], ["Cd", "2e", 0.7973, 0.25, 0.641], ["Br", "2e", 0.4921, 0.25, 0.4121], ["Br", "2e", 0.6351, 0.25, 0.8896], ["Br", "4f", 0.058, -0.0114, 0.7179]], "relaxed_in": "r²SCAN+rVV10", "starting_structure": "a calculated one from the Alexandria database"}, "ground_state": {"method": "r²SCAN+rVV10", "program": "dft", "energy_above_hull_meV_per_atom": 72, "magnetic_order": "none"}, "notes_on_the_results": {"notes": ["Holes, whose edge lies at a point near k = (0.2, 0, −0.42): 0.61 mₑ along b, 15.1 at 10° from [10−1] and 56 at 5° from [101], with a harmonic mean of 1.73. Their density-of-states mass, with all bands and valleys, is 5.02 mₑ. At the edge's own wavevector, the next band lies 0.16 eV lower. Among the states within 0.1 eV of the edge, that vertical distance falls to about 0.06 eV.", "HSE06 puts the valence top at zone-boundary point k = (0, 0, 0.5), so the holes' masses may differ from these."]}, "run_times": {"this_property": ["r²SCAN+rVV10 single point with band energies, 6 runs (14 atoms, 24 k-points): from 7 s (bands at 42 k-points) to 34 s (bands at 320 k-points) on 16 vCPUs (Intel Xeon), summing to 2.2 min.", "r²SCAN+rVV10 single point with band energies (14 atoms, 24 k-points, bands at 1 k-point): 14 s on 4 vCPUs (Intel Xeon).", "BoltzTraP2, band interpolation and Boltzmann transport (14 atoms, 5 bands, 549 irreducible k-points): 12 s on 4 vCPUs (AMD EPYC).", "Together these used 38 vCPU-minutes."]}}